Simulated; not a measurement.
{"formula": "Ca2SiO3(OH)2", "space_group": "Pbca", "property": "surface energy and band edges", "of": {"face": "(1 0 0)", "termination": "H, with O at 0.86 Å, O (out of SiO) at 1.36 Å, Si (out of SiO) at 2.09 Å, Ca at 2.49 Å, O at 2.78 Å, OH at 3.13 Å and O at 3.61 Å beneath it as cut"}, "method": {"name": "r²SCAN on a slab, with HSE06 for the band edges that are marked so", "program": "dft", "known_error": "In our tests on ten faces, ionisation energies were on average 0.4 eV off in HSE06 and 0.8 in r²SCAN, and up to 1.1 and 1.7 too low (MgO), and seven faces' affinities 0.3 and 0.4 eV off on average, and up to 0.9 and 1.2; the surface energy is untested."}, "notes": ["The band edges are the crystal's own, and leave out the face's states in the gap.", "The cut isn't flat, but goes round some atoms.", "The cut breaks 15.9 Ca–O (2.32 to 2.92 Å) bonds per nm², besides 8.0 H···O (1.66 to 2.17 Å) hydrogen bonds, for the two new faces together.", "The slab is bare and stoichiometric. A learned potential (PET-OMat) chose its cut and starting positions, from which r²SCAN relaxed it, with its middle held. A reconstruction may have been missed.", "The remaining notes are on the crystal's structure and ground state.", "The gap in r²SCAN is typically 20 to 30% too narrow, by our tests."], "caution": "Some of these results are doubtful; see the notes after them.", "values": {"surface_energy_J_per_m2": 0.75, "ionisation_energy_eV": 6.22, "electron_affinity_eV": 0.8, "ionisation_energy_hse06_eV": 7.01, "electron_affinity_hse06_eV": 0.51, "gap_at_face_eV": 4.45, "filled_surface_states_above_valence_top_eV": 0.46, "empty_surface_states_below_conduction_bottom_eV": 0.51, "tensile_surface_stress_averaged_over_directions_N_per_m": 0.2, "outer_atoms_move_out_from_slab_middle_A": {"H": -0.16}}, "structure": {"cell": {"a": 9.169, "b": 10.652, "c": 9.439}, "sites": [["Ca", "8c", 0.0054, 0.1117, 0.1546], ["Ca", "8c", 0.1695, 0.0688, 0.5164], ["H", "8c", 0.0587, 0.6204, 0.7614], ["H", "8c", 0.1002, 0.6766, 0.0688], ["Si", "8c", 0.2133, 0.1594, 0.8317], ["O", "8c", 0.0476, 0.6046, 0.1051], ["O", "8c", 0.0992, 0.1909, 0.7054], ["O", "8c", 0.1382, 0.0645, 0.9453], ["O", "8c", 0.1529, 0.5726, 0.7521], ["O", "8c", 0.2066, 0.7207, 0.4]], "relaxed_in": "r²SCAN", "starting_structure": "a measured one from the Crystallography Open Database", "slab": {"atoms": 240, "thickness_A": 27.5, "surface_cell": {"a": 9.44, "b": 10.65, "gamma": 90.0}}}, "ground_state": {"method": "r²SCAN", "program": "dft", "energy_above_hull_meV_per_atom": 0, "magnetic_order": "none"}, "notes_on_the_results": {"notes": ["The lowest of the face's empty states lies only 1.31 eV under the vacuum level, and so may reach well outside the face."]}, "run_times": {"this_property": ["The learned potential PET-OMat, first guess at the structure, which DFT may not use (80 atoms): 17 s on 4 vCPUs (AMD EPYC).", "The learned potential PET-OMat, screening and relaxations of candidate slabs, 5 runs: from 8 s (at most 128 atoms) to 14 min (at most 200 atoms, 6 faces) on 16 vCPUs, summing to 27 min.", "r²SCAN relaxation in a fixed cell, 8 runs (4 k-points, cell with vacuum): from 19 s (80 atoms, 6 steps) to 6.6 min (240 atoms, 7 steps) on 16 vCPUs, summing to 22 min.", "r²SCAN single point, 15 runs: from 16 s (80 atoms, 18 k-points) to 3.5 min (160 atoms, 6 k-points, cell with vacuum) on 16 vCPUs, summing to 20 min.", "r²SCAN single point with band energies, 5 runs: from 7 s (80 atoms, 8 k-points, bands at 1 k-point) to 11 min (240 atoms, 6 k-points, bands at 12 k-points, cell with vacuum) on 16 vCPUs, summing to 26 min.", "HSE06 single point (80 atoms, 8 k-points): 20 s on 32 vCPUs (AMD EPYC).", "HSE06 single point, 4 runs (4 k-points, cell with vacuum): from 1.8 min (80 atoms) to 7.5 min (160 atoms) on 16 vCPUs, summing to 16 min.", "Together these used 30 vCPU-hours.", "These runs were for 4 cuts of its faces together."]}}